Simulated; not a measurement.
{"formula": "AgMg2InS4", "space_group": "Cm", "property": "band gap under pressure", "method": {"name": "r²SCAN, from cells of slightly less and more volume with the shape and atoms relaxed, at 0 K", "program": "dft", "known_error": "In our tests of r²SCAN on nine mostly stiff crystals without moments, the gap's dE/d ln V was on average 1.0 eV from the measured one and its dE/dP 7 meV per GPa, though a soft crystal's error per GPa can be many times that."}, "notes": ["The remaining notes are on the crystal's structure and ground state.", "r²SCAN puts Cu's and Ag's filled d levels too high, so such a compound's gap is typically 0.6 to 1.1 eV too narrow, and can close."], "structure": {"cell": {"a": 14.794, "b": 4.067, "c": 7.064, "beta": 117.36}, "sites": [["Ag", "2a", 0, 0, 0], ["Mg", "2a", 0.2298, 0, 0.5718], ["Mg", "2a", 0.7373, 0, 0.086], ["In", "2a", 0.4774, 0, 0.513], ["S", "2a", 0.1899, 0, 0.1998], ["S", "2a", 0.4143, 0, 0.7735], ["S", "2a", 0.6698, 0, 0.6888], ["S", "2a", 0.9283, 0, 0.2777]], "relaxed_in": "r²SCAN", "starting_structure": "a calculated one, made by putting other elements into a structure from the Materials Project or the Crystallography Open Database and relaxing it with the learned potential PET-OMat"}, "values": {"gap_slope_with_pressure_meV_per_GPa": 43.1, "gap_slope_with_log_volume_eV": -2.38, "least_direct_gap_slope_with_log_volume_eV": -2.42, "hydrostatic_bulk_modulus_GPa": 55.1}, "ground_state": {"method": "r²SCAN", "program": "dft", "energy_above_hull_meV_per_atom": 37, "band_gap_eV": 1.05, "magnetic_order": "none"}, "notes_on_the_results": {"notes": ["With 2% less and more volume (steps of 0.02 in ln V), and the shape and atoms relaxed, the pressure changes by +1.14 and −1.07 GPa, which is a bulk modulus of 55.1 GPa. Each 1% of volume changes a by 0.37%, b by 0.29% and c by 0.39%, and the angles too.", "The r²SCAN gap changes by +50 meV when squeezed and by −45 meV when stretched, so dE/d ln V is −2.38 eV and dE/dP is 43.1 meV per GPa.", "The least direct gap changes by +51 meV when squeezed and by −46 meV when stretched, so its dE/d ln V is −2.42 eV and its dE/dP is 43.9 meV per GPa."]}, "run_times": {"this_property": ["r²SCAN relaxation in a fixed cell, 7 runs (8 atoms, 243 k-points): from 11 s (2 steps) to 26 s (5 steps) on 16 vCPUs (AMD EPYC), summing to 2.3 min.", "r²SCAN single point with band energies, 3 runs (8 atoms, 48 k-points, bands at 35 k-points): 12 to 16 s each on 4 vCPUs (AMD EPYC), summing to 44 s.", "Together these used 40 vCPU-minutes."]}}